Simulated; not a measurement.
{"formula": "BaCaF", "space_group": "P4/nmm", "property": "orbital make-up of the electronic states", "method": {"name": "r²SCAN+rVV10, with Löwdin's projections of the states", "program": "our DFT code", "known_error": "In our tests on 61 crystals, our DFT code and VASP agreed within 0.05 eV on a centre and 1 point on a share nine times in ten, but another choice of orbitals often changes a share by 10 to 60% of itself, and typically moves a centre by 0.1 eV, or by 0.3 for an early metal's d and 0.7 for a metal's p."}, "notes": ["Our DFT code projects the states on free atoms' orbitals, made orthogonal by Löwdin's method, and our own script averages over energy, so counts and shares are approximate.", "A shell's centre is the mean energy of the middle 80% of its filled states, over all its element's atoms, and its marks are the means around their 10% and 90% points. Its count includes its share of the bonds, so a formally empty shell has one too.", "What a shell has below the lowest energy that is counted, as in the 2s bands of N, O and F, is left out, so its count can be short.", "Energies are from the Fermi level, and states are counted down to −12 eV, or −17 for Ba 5p. A shell may have gaps between its marks, so its centre is a mean and needn't be a level. Weight in a distant band can pull a mark far out, and the centre too.", "Densities of states are of both spins, and are converged to about 5%, except beside narrow peaks and in dips. Those at the Fermi level are averaged over about 0.1 eV, so beside a steep edge they take in its tail.", "The rest of the states lies in shells that aren't named, such as most elements' outer s, or in no orbital, as between the atoms. Most metals' empty p shells aren't projected on, so their neighbours' counts and shares take in part of that weight.", "The empty d shells of Ba and Ca are projected on for the shares, and not for the counts.", "The d shells of Ba and Ca are wide enough to take in part of the neighbours' states, so their weight at the Fermi level can be too high.", "These states are calculated without spin–orbit coupling, which would split Ba 5p.", "The remaining notes are on the crystal's structure and ground state.", "Without a U, r²SCAN+rVV10 can turn an insulating oxide or halide with moments into a metal.", "r²SCAN+rVV10 can give a metal moments that are too large, or that the real one lacks, and can choose the wrong order."], "structure": {"origin_choice": 2, "cell": {"a": 3.943, "c": 13.251}, "sites": [["Ba", "2c", 0.25, 0.25, 0.3574], ["Ca", "2c", 0.25, 0.25, 0.9049], ["F", "2a", 0.75, 0.25, 0]], "relaxed_in": "r²SCAN+rVV10", "starting_structure": "a calculated one from the Alexandria database"}, "values": {"filled_shells": {"Ba 5p": {"electrons_per_atom": 6.0, "centre_eV": -14.66, "lower_mark_eV": -15.0, "upper_mark_eV": -14.4}, "F 2p": {"electrons_per_atom": 5.8, "centre_eV": -8.31, "lower_mark_eV": -9.0, "upper_mark_eV": -7.6}}, "states_at_the_fermi_level_per_eV_per_atom": 0.27, "mean_states_per_eV_per_atom_in_ranges_from_the_fermi_level": {"−1.5 to 0 eV": 0.54, "−0.3 to 0 eV": 0.15, "0 to 0.3 eV": 0.63, "0 to 1.5 eV": 0.96}, "shares_at_the_fermi_level_percent": {"Ba 5d": 63, "Ca 3d": 18, "F 2p": 1, "the rest": 18}, "states_at_the_fermi_level_per_eV_per_atom_of_its_element": {"Ba 5d": 0.52, "Ca 3d": 0.15, "F 2p": 0.006}}, "ground_state": {"method": "r²SCAN+rVV10", "program": "our DFT code", "energy_above_hull_meV_per_atom": 55, "magnetic_order": "antiferromagnetic"}, "notes_on_the_results": {"notes": ["Within 1.5 eV of the Fermi level the density of states, per eV and atom and averaged over about 0.1 eV, is highest (1.37) at +0.65 eV. Within 1.5 eV of the Fermi level it is lowest (0.14) at −0.25 eV."]}, "run_times": {"this_property": ["Our DFT code, r²SCAN+rVV10 single point with density of states, 2 runs (12 atoms, 243 k-points, 867-point k-mesh for the density of states, spin-polarised): 66 to 69 s each on 16 vCPUs (AMD EPYC).", "Of these, the runs added for the analysis of the shells (methods run: r²SCAN+rVV10) used 18 vCPU-minutes.", "Of these, the runs added for the analysis of the Fermi level (methods run: r²SCAN+rVV10) used 18 vCPU-minutes.", "A calculation may also rest on runs that weren't added for it."]}}